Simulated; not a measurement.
{"formula": "La3Mg11", "space_group": "Immm", "property": "electric field gradients and quadrupole couplings", "method": {"name": "r²SCAN", "program": "dft", "known_error": "In our tests on 74 crystals, none a known magnet or with a U, 83 quadrupole couplings lay typically 10% from the measured ones, but small ones can be far off, and in four salts with nearly degenerate d orbitals Fe's Mössbauer splittings were mostly 1.6 to 3 times too large."}, "notes": ["The gradients are for atoms at rest. Vzz is the tensor's principal value of largest size. A coupling is the size of eQVzz/h, for the isotope's tabulated quadrupole moment Q (Stone, IAEA, INDC(NDS)-0833, 2021). A site's number counts its element's sites in the structure's order.", "The gradients are those of the magnetic state, whose order, uneven filling of the orbitals or slight distortion can give a site a gradient or an asymmetry that the structure's symmetry forbids. Where it makes a site's atoms differ, the largest is given. An NQR line leaves out the hyperfine field of that order, which would split it.", "The remaining notes are on the crystal's structure and ground state.", "r²SCAN can give a metal moments that are too large, or that the real one lacks, and can choose the wrong order."], "caution": "Some of these results are doubtful; see the notes after them.", "structure": {"cell": {"a": 5.137, "b": 10.021, "c": 14.877}, "sites": [["La", "2a", 0, 0, 0], ["La", "4i", 0, 0, 0.2899], ["Mg", "2d", 0.5, 0, 0.5], ["Mg", "4h", 0, 0.1715, 0.5], ["Mg", "8l", 0, 0.2886, 0.139], ["Mg", "8l", 0, 0.3563, 0.3408]], "relaxed_in": "r²SCAN", "starting_structure": "a calculated one from the Alexandria database"}, "values": {"sites": {"La1": {"Vzz_1e21_V_per_m2": -9.99, "asymmetry": 0.33, "Vzz_axis": "along c", "isotope": "139La", "quadrupole_coupling_size_MHz": 49.8, "highest_NQR_line_MHz": 10.5}, "La2": {"Vzz_1e21_V_per_m2": 4.18, "asymmetry": 0.79, "Vzz_axis": "along b (towards a neighbouring Mg)", "isotope": "139La", "quadrupole_coupling_size_MHz": 20.8, "highest_NQR_line_MHz": 4.16}, "Mg1": {"Vzz_1e21_V_per_m2": 0.69, "asymmetry": 0.63, "isotope": "25Mg", "quadrupole_coupling_size_MHz": 3.34, "highest_NQR_line_MHz": 0.939}, "Mg2": {"Vzz_1e21_V_per_m2": -0.76, "asymmetry": 0.22, "isotope": "25Mg", "quadrupole_coupling_size_MHz": 3.66, "highest_NQR_line_MHz": 1.09}, "Mg3": {"Vzz_1e21_V_per_m2": 0.55, "asymmetry": 0.94, "isotope": "25Mg", "quadrupole_coupling_size_MHz": 2.67, "highest_NQR_line_MHz": 0.713}, "Mg4": {"Vzz_1e21_V_per_m2": 0.77, "asymmetry": 0.81, "isotope": "25Mg", "quadrupole_coupling_size_MHz": 3.71, "highest_NQR_line_MHz": 1.01}}}, "ground_state": {"method": "r²SCAN", "program": "dft", "energy_above_hull_meV_per_atom": 71, "magnetic_order": "ferromagnetic"}, "notes_on_the_results": {"notes": ["At Mg1, Mg2, Mg3 and Mg4, a coarser mesh of k-points may change the gradient by up to a quarter, or by 0.04 × 10²¹ V/m² where it is small.", "Where the asymmetry is near 1, Vzz's sign and axis say little."]}, "run_times": {"this_property": ["r²SCAN single point with electric field gradients, 2 runs (14 atoms, spin-polarised): 47 s (288 k-points) and 1.9 min (540 k-points) on 16 vCPUs."]}}